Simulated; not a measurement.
{"formula": "Ir2GaAl3", "space_group": "Pmc2_1", "property": "plasma frequency and Fermi velocity", "method": {"name": "r²SCAN", "program": "The DFT code and BoltzTraP2 26.3.1", "known_error": "In our tests on 28 metals, its plasma frequencies missed the measured ones by 13% in the median and were mostly too high, most of all in the magnets Fe and FeSn, at 1.7 and 2.6 times the measured."}, "notes": ["BoltzTraP2 interpolated the bands from 210 irreducible k-points. The sums over the Fermi surface are at 300 K, without spin–orbit coupling. The plasma frequency is Drude's, unscreened. All electrons are taken to have one mean free path λ, which isn't calculated. Correlations that make electrons heavier are left out."], "structure": {"cell": {"a": 3.866, "b": 8.104, "c": 5.672}, "sites": [["Ir", "2a", 0, 0.084, 0], ["Ir", "2b", 0.5, 0.4108, 0.4921], ["Ga", "2a", 0, 0.3977, 0.8081], ["Al", "2a", 0, 0.2206, 0.3997], ["Al", "2b", 0.5, 0.0971, 0.6856], ["Al", "2b", 0.5, 0.2811, 0.0922]], "relaxed_in": "r²SCAN", "starting_structure": "a calculated one from the Alexandria database"}, "values": {"plasma_frequency_eV": 4.63, "rms_fermi_velocity_1e5_m_per_s": 7.34, "resistivity_times_mean_free_path_1e-16_ohm_m2": 17.6, "lowest_plasma_frequency_eV": 3.21, "highest_plasma_frequency_eV": 6.6, "resistivity_times_mean_free_path_along_best_axis_1e-16_ohm_m2": 9.24, "resistivity_times_mean_free_path_along_worst_axis_1e-16_ohm_m2": 32.6}, "ground_state": {"method": "r²SCAN", "program": "dft", "energy_above_hull_meV_per_atom": 42, "magnetic_order": "none"}, "notes_on_the_results": {"notes": ["The plasma frequency is 6.60 eV along a, 3.22 along c and 3.21 along b, with a root mean square of 4.63. On their own k-mesh, these sums have 0.23 states per eV and atom at the Fermi level.", "The resistivity times λ is 9.24 × 10⁻¹⁶ Ω m² along a, 31.5 along c and 32.6 along b, with a harmonic mean of 17.6."]}, "run_times": {"this_property": ["r²SCAN single point with band energies, 3 runs (12 atoms, 240 k-points): from 12 s (bands at 84 k-points) to 17 s (bands at 320 k-points) on 16 vCPUs (AMD EPYC), summing to 44 s.", "BoltzTraP2, band interpolation and Boltzmann transport, 2 runs (12 atoms, 6 bands): 8 s (84 irreducible k-points) and 9 s (210 irreducible k-points) on 4 vCPUs (AMD EPYC).", "Together these used 13 vCPU-minutes."]}}